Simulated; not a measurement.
{"material": "amorphous Be₁O₀.₆₁N₀.₂₆ on 4H-SiC", "family": "amorphous insulators on GaN and silicon carbide", "design": {"channel": "4H-SiC", "host": "Be", "guest": null, "share": 0.5, "nitrogen": 0.3}, "what": "one periodic stack of amorphous Be₁O₀.₆₁N₀.₂₆ and 4H-SiC(0001), with two interfaces", "formula": "Be81C120H24N24O57Si120", "method": "Quenched from the melt with the learned potential PET-MAD, and partly relaxed in r²SCAN with the channel's inner planes held. The barriers use this stack's line-up, HSE06 edges for the channel, and dielectric-dependent PBE0 edges for the vibrating glass. The channel is two mirrored halves, whose backs are capped with hydrogen and face each other across a gap.", "check_against_measurements": {"summary": "Barriers for holes were compared with 18 photoemission values from three groups, mostly of simple oxides on GaN. A change of insulator within one group's values was 0.63 eV off, against 1.03 eV for predicting no change, but among the metal oxides alone it was hardly better than predicting no change. Barriers for electrons failed the same check (1.6 eV off, no better than no change), and oxynitrides, the interface's own dipole and the other properties are unchecked.", "properties": {"barrier for holes": {"bar": "missed, with an error in a change of 0.63 eV, where 0.5 was allowed and predicting no change gives 1.03", "least_change_taken_as_resolved": "0.65 eV"}}, "failed": {"barrier for electrons": "an error in a change of 1.63 eV, against a bar of 0.50 and 1.60 for predicting no change"}}, "known_limit": "Against 12 measured cases on GaN and SiC, ten of this method's conduction edges were within about 0.8 eV, as often high as low. MgO's was about 3 eV too low, and that of an oxide of Al and Ti 1.5 eV too high. So a change in the barrier for electrons between insulators was no better than predicting none.", "caveats": ["By our own rule, a cell is partly crystallised if its cations' strongest Bragg peak is over half a perfect crystal's. Glassy ones have 0.15 to 0.4 of it, and some lie between.", "The hybrid's gaps of these glasses can miss those of real films by about 2 eV either way. Silica's is 9.9 eV against a measured 8.9 (Afanas'ev and Stesmans, 2000), and MgO's barriers on GaN are 2.3 eV for holes and 0.1 for electrons, against a measured 1.2 and 2.8 (Supardan and colleagues, 2019)."], "quench_ps": 14.1, "partly_crystallised": false, "strongest_bragg_peak_of_the_cations": 0.202, "barriers_ev": {"electrons": 2.142, "holes": 1.307}, "r2scan_gap_at_one_k_point_ev": 2.784, "largest_force_left_ev_angstrom": 0.049, "structure_from_learned_potential": {"lattice_angstrom": [[9.228, 5.328, 0.0], [-9.228, 5.328, 0.0], [0.0, 0.0, 43.909]], "sites_fractional": [["Si", 0.9984, 0.5036, 0.6247], ["Si", 0.1707, 0.8452, 0.6251], ["Si", 0.9961, 0.0088, 0.6264], ["Si", 0.1703, 0.3447, 0.6235], ["Si", 0.3343, 0.6775, 0.6236], ["Si", 0.3419, 0.1733, 0.6238], ["Si", 0.499, 0.5122, 0.624], ["Si", 0.6622, 0.8352, 0.6258], ["Si", 0.4993, 0.0041, 0.6243], ["Si", 0.6668, 0.3353, 0.6232], ["Si", 0.8276, 0.6678, 0.6241], ["Si", 0.8326, 0.1708, 0.6223], ["C", 0.1652, 0.6742, 0.611], ["C", 0.3349, 0.0053, 0.6088], ["C", 0.1691, 0.1723, 0.6123], ["C", 0.3328, 0.509, 0.6089], ["C", 0.5008, 0.8397, 0.6096], ["C", 0.5023, 0.3422, 0.6104], ["C", 0.6671, 0.673, 0.6093], ["C", 0.8309, 0.0022, 0.6106], ["C", 0.6653, 0.1686, 0.609], ["C", 0.8326, 0.5039, 0.61], ["C", 0.9988, 0.8397, 0.6129], ["C", 0.0012, 0.3373, 0.6092], ["Si", 0.1665, 0.6681, 0.5673], ["Si", 0.3337, 0.0006, 0.5664], ["Si", 0.1668, 0.1673, 0.5675], ["Si", 0.3332, 0.5018, 0.5664], ["Si", 0.5004, 0.8345, 0.5668], ["Si", 0.5005, 0.3349, 0.5669], ["Si", 0.6666, 0.6677, 0.5667], ["Si", 0.8326, 0.9997, 0.567], ["Si", 0.666, 0.1664, 0.5663], ["Si", 0.833, 0.5005, 0.5668], ["Si", 0.9998, 0.8347, 0.5676], ["Si", 0.0005, 0.3342, 0.5665], ["C", 0.1667, 0.5, 0.5526], ["C", 0.3333, 0.8333, 0.5526], ["C", 0.1667, 1.0, 0.5526], ["C", 0.3333, 0.3333, 0.5526], ["C", 0.5, 0.6667, 0.5526], ["C", 0.5, 0.1667, 0.5526], ["C", 0.6667, 0.5, 0.5526], ["C", 0.8333, 0.8333, 0.5526], ["C", 0.6667, 1.0, 0.5526], ["C", 0.8333, 0.3333, 0.5526], ["C", 0.0, 0.6667, 0.5526], ["C", 0.0, 0.1667, 0.5526], ["Si", 0.1667, 0.5, 0.5094], ["Si", 0.3333, 0.8333, 0.5094], ["Si", 0.1667, 1.0, 0.5094], ["Si", 0.3333, 0.3333, 0.5094], ["Si", 0.5, 0.6667, 0.5094], ["Si", 0.5, 0.1667, 0.5094], ["Si", 0.6667, 0.5, 0.5094], ["Si", 0.8333, 0.8333, 0.5094], ["Si", 0.6667, 1.0, 0.5094], ["Si", 0.8333, 0.3333, 0.5094], ["Si", 0.0, 0.6667, 0.5094], ["Si", 0.0, 0.1667, 0.5094], ["C", 0.1667, 0.6667, 0.4951], ["C", 0.3333, 0.0, 0.4951], ["C", 0.1667, 0.1667, 0.4951], ["C", 0.3333, 0.5, 0.4951], ["C", 0.5, 0.8333, 0.4951], ["C", 0.5, 0.3333, 0.4951], ["C", 0.6667, 0.6667, 0.4951], ["C", 0.8333, 0.0, 0.4951], ["C", 0.6667, 0.1667, 0.4951], ["C", 0.8333, 0.5, 0.4951], ["C", 0.0, 0.8333, 0.4951], ["C", 0.0, 0.3333, 0.4951], ["Si", 0.1667, 0.6667, 0.4521], ["Si", 0.3333, 0.0, 0.4521], ["Si", 0.1667, 0.1667, 0.4521], ["Si", 0.3333, 0.5, 0.4521], ["Si", 0.5, 0.8333, 0.4521], ["Si", 0.5, 0.3333, 0.4521], ["Si", 0.6667, 0.6667, 0.4521], ["Si", 0.8333, 0.0, 0.4521], ["Si", 0.6667, 0.1667, 0.4521], ["Si", 0.8333, 0.5, 0.4521], ["Si", 0.0, 0.8333, 0.4521], ["Si", 0.0, 0.3333, 0.4521], ["C", 1.0, 0.5, 0.4379], ["C", 0.1667, 0.8333, 0.4379], ["C", 0.0, 0.0, 0.4379], ["C", 0.1667, 0.3333, 0.4379], ["C", 0.3333, 0.6667, 0.4379], ["C", 0.3333, 0.1667, 0.4379], ["C", 0.5, 0.5, 0.4379], ["C", 0.6667, 0.8333, 0.4379], ["C", 0.5, 1.0, 0.4379], ["C", 0.6667, 0.3333, 0.4379], ["C", 0.8333, 0.6667, 0.4379], ["C", 0.8333, 0.1667, 0.4379], ["Si", 1.0, 0.5, 0.3947], ["Si", 0.1667, 0.8333, 0.3947], ["Si", 0.0, 0.0, 0.3947], ["Si", 0.1667, 0.3333, 0.3947], ["Si", 0.3333, 0.6667, 0.3947], ["Si", 0.3333, 0.1667, 0.3947], ["Si", 0.5, 0.5, 0.3947], ["Si", 0.6667, 0.8333, 0.3947], ["Si", 0.5, 1.0, 0.3947], ["Si", 0.6667, 0.3333, 0.3947], ["Si", 0.8333, 0.6667, 0.3947], ["Si", 0.8333, 0.1667, 0.3947], ["C", 0.1667, 0.6667, 0.3804], ["C", 0.3333, 0.0, 0.3804], ["C", 0.1667, 0.1667, 0.3804], ["C", 0.3333, 0.5, 0.3804], ["C", 0.5, 0.8333, 0.3804], ["C", 0.5, 0.3333, 0.3804], ["C", 0.6667, 0.6667, 0.3804], ["C", 0.8333, 0.0, 0.3804], ["C", 0.6667, 0.1667, 0.3804], ["C", 0.8333, 0.5, 0.3804], ["C", 0.0, 0.8333, 0.3804], ["C", 0.0, 0.3333, 0.3804], ["H", 0.1667, 0.6667, 0.356], ["H", 0.3333, 0.0, 0.356], ["H", 0.1667, 0.1667, 0.356], ["H", 0.3333, 0.5, 0.356], ["H", 0.5, 0.8333, 0.356], ["H", 0.5, 0.3333, 0.356], ["H", 0.6667, 0.6667, 0.356], ["H", 0.8333, 0.0, 0.356], ["H", 0.6667, 0.1667, 0.356], ["H", 0.8333, 0.5, 0.356], ["H", 0.0, 0.8333, 0.356], ["H", 0.0, 0.3333, 0.356], ["Si", 0.0007, 0.5038, 0.9972], ["Si", 0.1632, 0.8345, 0.9987], ["Si", 0.9932, 0.991, 0.0002], ["Si", 0.1658, 0.3283, 0.9981], ["Si", 0.3333, 0.6704, 0.9995], ["Si", 0.3272, 0.1633, 0.001], ["Si", 0.5041, 0.4999, 0.0008], ["Si", 0.6661, 0.8268, 0.0014], ["Si", 0.4958, 0.0019, 0.0008], ["Si", 0.6623, 0.3291, 0.0018], ["Si", 0.8328, 0.6638, 0.0002], ["Si", 0.8304, 0.1565, 0.0004], ["C", 0.1663, 0.6678, 0.0135], ["C", 0.3288, 0.9992, 0.015], ["C", 0.1609, 0.1626, 0.0137], ["C", 0.3325, 0.4993, 0.0118], ["C", 0.5003, 0.834, 0.0139], ["C", 0.495, 0.3299, 0.0149], ["C", 0.666, 0.6631, 0.0158], ["C", 0.8312, 0.9941, 0.0157], ["C", 0.6668, 0.1649, 0.0146], ["C", 0.8319, 0.496, 0.0139], ["C", 0.9986, 0.8302, 0.0149], ["C", 0.9995, 0.3322, 0.0113], ["Si", 0.1665, 0.6671, 0.0568], ["Si", 0.332, 0.9995, 0.0576], ["Si", 0.1652, 0.1657, 0.0573], ["Si", 0.3329, 0.5001, 0.0567], ["Si", 0.4999, 0.8335, 0.0573], ["Si", 0.4991, 0.3328, 0.0578], ["Si", 0.6668, 0.6661, 0.058], ["Si", 0.8331, 0.9988, 0.058], ["Si", 0.667, 0.1664, 0.0576], ["Si", 0.8337, 0.4995, 0.0571], ["Si", 0.0, 0.8329, 0.0575], ["Si", 0.0002, 0.3337, 0.0563], ["C", 0.1667, 0.5, 0.0716], ["C", 0.3333, 0.8333, 0.0716], ["C", 0.1667, 1.0, 0.0716], ["C", 0.3333, 0.3333, 0.0716], ["C", 0.5, 0.6667, 0.0716], ["C", 0.5, 0.1667, 0.0716], ["C", 0.6667, 0.5, 0.0716], ["C", 0.8333, 0.8333, 0.0716], ["C", 0.6667, 1.0, 0.0716], ["C", 0.8333, 0.3333, 0.0716], ["C", 0.0, 0.6667, 0.0716], ["C", 0.0, 0.1667, 0.0716], ["Si", 0.1667, 0.5, 0.1147], ["Si", 0.3333, 0.8333, 0.1147], ["Si", 0.1667, 1.0, 0.1147], ["Si", 0.3333, 0.3333, 0.1147], ["Si", 0.5, 0.6667, 0.1147], ["Si", 0.5, 0.1667, 0.1147], ["Si", 0.6667, 0.5, 0.1147], ["Si", 0.8333, 0.8333, 0.1147], ["Si", 0.6667, 1.0, 0.1147], ["Si", 0.8333, 0.3333, 0.1147], ["Si", 0.0, 0.6667, 0.1147], ["Si", 0.0, 0.1667, 0.1147], ["C", 0.1667, 0.6667, 0.129], ["C", 0.3333, 0.0, 0.129], ["C", 0.1667, 0.1667, 0.129], ["C", 0.3333, 0.5, 0.129], ["C", 0.5, 0.8333, 0.129], ["C", 0.5, 0.3333, 0.129], ["C", 0.6667, 0.6667, 0.129], ["C", 0.8333, 0.0, 0.129], ["C", 0.6667, 0.1667, 0.129], ["C", 0.8333, 0.5, 0.129], ["C", 0.0, 0.8333, 0.129], ["C", 0.0, 0.3333, 0.129], ["Si", 0.1667, 0.6667, 0.172], ["Si", 0.3333, 0.0, 0.172], ["Si", 0.1667, 0.1667, 0.172], ["Si", 0.3333, 0.5, 0.172], ["Si", 0.5, 0.8333, 0.172], ["Si", 0.5, 0.3333, 0.172], ["Si", 0.6667, 0.6667, 0.172], ["Si", 0.8333, 0.0, 0.172], ["Si", 0.6667, 0.1667, 0.172], ["Si", 0.8333, 0.5, 0.172], ["Si", 0.0, 0.8333, 0.172], ["Si", 0.0, 0.3333, 0.172], ["C", 1.0, 0.5, 0.1862], ["C", 0.1667, 0.8333, 0.1862], ["C", 0.0, 0.0, 0.1862], ["C", 0.1667, 0.3333, 0.1862], ["C", 0.3333, 0.6667, 0.1862], ["C", 0.3333, 0.1667, 0.1862], ["C", 0.5, 0.5, 0.1862], ["C", 0.6667, 0.8333, 0.1862], ["C", 0.5, 1.0, 0.1862], ["C", 0.6667, 0.3333, 0.1862], ["C", 0.8333, 0.6667, 0.1862], ["C", 0.8333, 0.1667, 0.1862], ["Si", 1.0, 0.5, 0.2294], ["Si", 0.1667, 0.8333, 0.2294], ["Si", 0.0, 0.0, 0.2294], ["Si", 0.1667, 0.3333, 0.2294], ["Si", 0.3333, 0.6667, 0.2294], ["Si", 0.3333, 0.1667, 0.2294], ["Si", 0.5, 0.5, 0.2294], ["Si", 0.6667, 0.8333, 0.2294], ["Si", 0.5, 1.0, 0.2294], ["Si", 0.6667, 0.3333, 0.2294], ["Si", 0.8333, 0.6667, 0.2294], ["Si", 0.8333, 0.1667, 0.2294], ["C", 0.1667, 0.6667, 0.2437], ["C", 0.3333, 0.0, 0.2437], ["C", 0.1667, 0.1667, 0.2437], ["C", 0.3333, 0.5, 0.2437], ["C", 0.5, 0.8333, 0.2437], ["C", 0.5, 0.3333, 0.2437], ["C", 0.6667, 0.6667, 0.2437], ["C", 0.8333, 0.0, 0.2437], ["C", 0.6667, 0.1667, 0.2437], ["C", 0.8333, 0.5, 0.2437], ["C", 0.0, 0.8333, 0.2437], ["C", 0.0, 0.3333, 0.2437], ["H", 0.1667, 0.6667, 0.2681], ["H", 0.3333, 0.0, 0.2681], ["H", 0.1667, 0.1667, 0.2681], ["H", 0.3333, 0.5, 0.2681], ["H", 0.5, 0.8333, 0.2681], ["H", 0.5, 0.3333, 0.2681], ["H", 0.6667, 0.6667, 0.2681], ["H", 0.8333, 0.0, 0.2681], ["H", 0.6667, 0.1667, 0.2681], ["H", 0.8333, 0.5, 0.2681], ["H", 0.0, 0.8333, 0.2681], ["H", 0.0, 0.3333, 0.2681], ["O", 0.8353, 0.9935, 0.8129], ["Be", 0.9975, 0.1789, 0.7467], ["N", 0.5888, 0.8553, 0.7702], ["Be", 0.7832, 0.7338, 0.7323], ["Be", 0.4452, 0.3886, 0.7705], ["Be", 0.9464, 0.4289, 0.9284], ["O", 0.9721, 0.9715, 0.9622], ["O", 0.1824, 0.7195, 0.9091], ["Be", 0.9486, 0.5977, 0.8244], ["Be", 0.2862, 0.6576, 0.7183], ["O", 0.6696, 0.3076, 0.6604], ["O", 0.9311, 0.28, 0.8245], ["O", 0.4164, 0.9598, 0.863], ["Be", 0.1697, 0.0565, 0.7475], ["Be", 0.7558, 0.6001, 0.8437], ["O", 0.3024, 0.8129, 0.7116], ["N", 0.8645, 0.7062, 0.7612], ["Be", 0.2273, 0.216, 0.9425], ["N", 0.2643, 0.5065, 0.91], ["Be", 0.5575, 0.5837, 0.8004], ["O", 0.8181, 0.1133, 0.9643], ["O", 0.3593, 0.3879, 0.7102], ["Be", 0.3608, 0.9683, 0.7948], ["Be", 0.381, 0.6586, 0.9263], ["Be", 0.4553, 0.1574, 0.7428], ["O", 0.4277, 0.007, 0.7582], ["Be", 0.1222, 0.4624, 0.6773], ["O", 0.4838, 0.0047, 0.6624], ["Be", 0.7279, 0.9898, 0.7875], ["O", 0.247, 0.6138, 0.7655], ["O", 0.3451, 0.704, 0.6615], ["Be", 0.3369, 0.8491, 0.6767], ["Be", 0.7543, 0.3083, 0.8962], ["Be", 0.4788, 0.5344, 0.7247], ["Be", 0.9787, 0.8231, 0.9473], ["O", 0.5329, 0.504, 0.9634], ["Be", 0.4606, 0.3783, 0.8431], ["O", 0.9827, 0.0295, 0.6643], ["Be", 0.5685, 0.9932, 0.7629], ["O", 0.063, 0.6705, 0.7981], ["N", 0.0119, 0.5336, 0.9585], ["Be", 0.3473, 0.8103, 0.8433], ["N", 0.7309, 0.3818, 0.759], ["Be", 0.9937, 0.0304, 0.7948], ["N", 0.1625, 0.8466, 0.959], ["Be", 0.1519, 0.6897, 0.9461], ["O", 0.806, 0.4438, 0.8169], ["O", 0.3681, 0.169, 0.6611], ["O", 0.9621, 0.1742, 0.7122], ["Be", 0.8308, 0.549, 0.7488], ["N", 0.5038, 0.378, 0.8055], ["Be", 0.9938, 0.8355, 0.8686], ["O", 0.636, 0.3124, 0.964], ["Be", 0.0348, 0.3476, 0.7972], ["O", 0.8361, 0.8563, 0.8681], ["O", 0.9771, 0.3059, 0.9226], ["Be", 0.9828, 0.5169, 0.6996], ["Be", 0.5238, 0.1729, 0.6766], ["Be", 0.609, 0.1635, 0.9475], ["Be", 0.8396, 0.7549, 0.794], ["Be", 0.5917, 0.3061, 0.8615], ["O", 0.4211, 0.2174, 0.8637], ["Be", 0.3847, 0.9105, 0.8981], ["O", 0.3198, 0.0127, 0.9127], ["N", 0.8439, 0.4767, 0.91], ["O", 0.9845, 0.1324, 0.8697], ["O", 0.5421, 0.1987, 0.7125], ["Be", 0.8124, 0.2852, 0.7684], ["Be", 0.2169, 0.6996, 0.792], ["O", 0.2011, 0.4272, 0.8066], ["O", 0.6559, 0.6196, 0.7136], ["Be", 0.136, 0.3852, 0.9317], ["N", 0.4693, 0.828, 0.9134], ["O", 0.146, 0.8782, 0.7526], ["N", 0.3529, 0.2175, 0.757], ["O", 0.8364, 0.1799, 0.6601], ["Be", 0.6492, 0.6117, 0.6783], ["Be", 0.9502, 0.1459, 0.8351], ["N", 0.4713, 0.5476, 0.7631], ["N", 0.3603, 0.8293, 0.8074], ["N", 0.9279, 0.6667, 0.8551], ["Be", 0.2101, 0.3118, 0.826], ["Be", 0.8975, 0.7017, 0.6908], ["Be", 0.1207, 0.4828, 0.7489], ["Be", 0.9972, 0.7784, 0.735], ["Be", 0.8753, 0.5605, 0.9434], ["Be", 0.8312, 0.1601, 0.9286], ["Be", 0.3415, 0.0583, 0.849], ["O", 0.6428, 0.8192, 0.6627], ["N", 0.8327, 0.6676, 0.9615], ["Be", 0.0295, 0.9974, 0.6975], ["N", 0.1922, 0.0754, 0.7094], ["O", 0.6975, 0.18, 0.9198], ["N", 0.4922, 0.5352, 0.6621], ["Be", 0.5449, 0.3752, 0.9483], ["O", 0.2288, 0.2183, 0.905], ["N", 0.309, 0.0604, 0.8129], ["O", 0.7934, 0.9889, 0.9164], ["Be", 0.4894, 0.7005, 0.677], ["Be", 0.3433, 0.4154, 0.6775], ["Be", 0.231, 0.6211, 0.8901], ["O", 0.4469, 0.6741, 0.7146], ["N", 0.7145, 0.6863, 0.8176], ["Be", 0.2895, 0.894, 0.7383], ["Be", 0.6186, 0.4932, 0.8984], ["O", 0.9234, 0.8388, 0.7096], ["Be", 0.9321, 0.6275, 0.8904], ["O", 0.318, 0.4013, 0.8537], ["Be", 0.3804, 0.206, 0.7942], ["O", 0.1778, 0.3133, 0.96], ["O", 0.1401, 0.9932, 0.8611], ["Be", 0.3065, 0.2385, 0.722], ["N", 0.4818, 0.0124, 0.9621], ["Be", 0.7754, 0.84, 0.8345], ["Be", 0.8172, 0.7705, 0.899], ["Be", 0.515, 0.7125, 0.7496], ["Be", 0.9202, 0.1254, 0.6795], ["Be", 0.6067, 0.0675, 0.8628], ["Be", 0.1088, 0.1058, 0.8787], ["O", 0.6723, 0.6468, 0.9124], ["O", 0.7125, 0.1214, 0.7754], ["N", 0.6946, 0.2425, 0.8617], ["O", 0.2772, 0.6522, 0.8566], ["Be", 0.6308, 0.918, 0.9014], ["Be", 0.3777, 0.1976, 0.8993], ["Be", 0.8255, 0.3232, 0.672], ["Be", 0.967, 0.324, 0.7214], ["O", 0.1877, 0.371, 0.6616], ["Be", 0.6766, 0.403, 0.7937], ["O", 0.3166, 0.1597, 0.9621], ["O", 0.6168, 0.4694, 0.8623], ["O", 0.0052, 0.8898, 0.804], ["Be", 0.4761, 0.7831, 0.7986], ["N", 0.9878, 0.4792, 0.6627], ["Be", 0.3182, 0.5523, 0.8379], ["O", 0.4416, 0.6338, 0.8136], ["Be", 0.0458, 0.7944, 0.7824], ["O", 0.3427, 0.6977, 0.9614], ["O", 0.5085, 0.3441, 0.9149], ["N", 0.9875, 0.3251, 0.7611], ["O", 0.105, 0.1543, 0.8188], ["N", 0.1231, 0.5, 0.7128], ["Be", 0.3225, 0.0067, 0.9496], ["N", 0.9798, 0.8012, 0.9086], ["O", 0.8039, 0.6541, 0.6621], ["Be", 0.3322, 0.5416, 0.7839], ["Be", 0.2775, 0.3868, 0.8898], ["Be", 0.8137, 0.3186, 0.8352], ["O", 0.6768, 0.9748, 0.8682], ["O", 0.8356, 0.3398, 0.7078], ["Be", 0.4562, 0.8635, 0.9475], ["Be", 0.68, 0.6608, 0.9488], ["O", 0.9393, 0.6224, 0.7154], ["Be", 0.6945, 0.3097, 0.7252], ["Be", 0.1513, 0.8539, 0.9153], ["Be", 0.8354, 0.0032, 0.88], ["O", 0.6779, 0.8132, 0.9638], ["Be", 0.2487, 0.0363, 0.6798], ["Be", 0.8177, 0.9649, 0.951], ["O", 0.0356, 0.0732, 0.7609], ["Be", 0.1449, 0.0152, 0.8244], ["O", 0.1959, 0.8753, 0.663]]}, "structure_after_r2scan": {"lattice_angstrom": [[9.228, 5.328, 0.0], [-9.228, 5.328, 0.0], [0.0, 0.0, 43.909]], "sites_fractional": [["Si", 0.9995, 0.5008, 0.6249], ["Si", 0.1713, 0.842, 0.625], ["Si", 0.9969, 0.0056, 0.6262], ["Si", 0.171, 0.3413, 0.6233], ["Si", 0.3349, 0.6744, 0.6235], ["Si", 0.342, 0.1705, 0.6238], ["Si", 0.5002, 0.509, 0.6239], ["Si", 0.6628, 0.8329, 0.6258], ["Si", 0.4997, 0.0014, 0.6244], ["Si", 0.668, 0.3329, 0.6233], ["Si", 0.8284, 0.6648, 0.6241], ["Si", 0.8337, 0.1683, 0.6224], ["C", 0.166, 0.6716, 0.6109], ["C", 0.3351, 0.003, 0.6088], ["C", 0.1696, 0.1695, 0.612], ["C", 0.3335, 0.5063, 0.6088], ["C", 0.5012, 0.8374, 0.6095], ["C", 0.5032, 0.3394, 0.6103], ["C", 0.6683, 0.671, 0.6093], ["C", 0.8316, 0.0, 0.6106], ["C", 0.6662, 0.1663, 0.6091], ["C", 0.8334, 0.5016, 0.61], ["C", 0.9994, 0.8369, 0.6129], ["C", 0.0019, 0.3351, 0.6091], ["Si", 0.1665, 0.6676, 0.5673], ["Si", 0.3338, 0.0001, 0.5665], ["Si", 0.1669, 0.1668, 0.5675], ["Si", 0.3334, 0.5015, 0.5665], ["Si", 0.5005, 0.8343, 0.5668], ["Si", 0.5008, 0.3346, 0.567], ["Si", 0.6668, 0.6674, 0.5668], ["Si", 0.8326, 0.9992, 0.5672], ["Si", 0.666, 0.1659, 0.5665], ["Si", 0.8331, 0.5, 0.5669], ["Si", 0.9998, 0.8341, 0.5677], ["Si", 0.0007, 0.3339, 0.5666], ["C", 0.1667, 0.5, 0.5526], ["C", 0.3333, 0.8333, 0.5526], ["C", 0.1667, 1.0, 0.5526], ["C", 0.3333, 0.3333, 0.5526], ["C", 0.5, 0.6667, 0.5526], ["C", 0.5, 0.1667, 0.5526], ["C", 0.6667, 0.5, 0.5526], ["C", 0.8333, 0.8333, 0.5526], ["C", 0.6667, 1.0, 0.5526], ["C", 0.8333, 0.3333, 0.5526], ["C", 0.0, 0.6667, 0.5526], ["C", 0.0, 0.1667, 0.5526], ["Si", 0.1667, 0.5, 0.5094], ["Si", 0.3333, 0.8333, 0.5094], ["Si", 0.1667, 1.0, 0.5094], ["Si", 0.3333, 0.3333, 0.5094], ["Si", 0.5, 0.6667, 0.5094], ["Si", 0.5, 0.1667, 0.5094], ["Si", 0.6667, 0.5, 0.5094], ["Si", 0.8333, 0.8333, 0.5094], ["Si", 0.6667, 1.0, 0.5094], ["Si", 0.8333, 0.3333, 0.5094], ["Si", 0.0, 0.6667, 0.5094], ["Si", 0.0, 0.1667, 0.5094], ["C", 0.1667, 0.6667, 0.4951], ["C", 0.3333, 0.0, 0.4951], ["C", 0.1667, 0.1667, 0.4951], ["C", 0.3333, 0.5, 0.4951], ["C", 0.5, 0.8333, 0.4951], ["C", 0.5, 0.3333, 0.4951], ["C", 0.6667, 0.6667, 0.4951], ["C", 0.8333, 0.0, 0.4951], ["C", 0.6667, 0.1667, 0.4951], ["C", 0.8333, 0.5, 0.4951], ["C", 0.0, 0.8333, 0.4951], ["C", 0.0, 0.3333, 0.4951], ["Si", 0.1667, 0.6667, 0.4521], ["Si", 0.3333, 0.0, 0.4521], ["Si", 0.1667, 0.1667, 0.4521], ["Si", 0.3333, 0.5, 0.4521], ["Si", 0.5, 0.8333, 0.4521], ["Si", 0.5, 0.3333, 0.4521], ["Si", 0.6667, 0.6667, 0.4521], ["Si", 0.8333, 0.0, 0.4521], ["Si", 0.6667, 0.1667, 0.4521], ["Si", 0.8333, 0.5, 0.4521], ["Si", 0.0, 0.8333, 0.4521], ["Si", 0.0, 0.3333, 0.4521], ["C", 1.0, 0.5, 0.4379], ["C", 0.1667, 0.8333, 0.4379], ["C", 0.0, 0.0, 0.4379], ["C", 0.1667, 0.3333, 0.4379], ["C", 0.3333, 0.6667, 0.4379], ["C", 0.3333, 0.1667, 0.4379], ["C", 0.5, 0.5, 0.4379], ["C", 0.6667, 0.8333, 0.4379], ["C", 0.5, 1.0, 0.4379], ["C", 0.6667, 0.3333, 0.4379], ["C", 0.8333, 0.6667, 0.4379], ["C", 0.8333, 0.1667, 0.4379], ["Si", 1.0, 0.5, 0.3947], ["Si", 0.1667, 0.8333, 0.3947], ["Si", 0.0, 0.0, 0.3947], ["Si", 0.1667, 0.3333, 0.3947], ["Si", 0.3333, 0.6667, 0.3947], ["Si", 0.3333, 0.1667, 0.3947], ["Si", 0.5, 0.5, 0.3947], ["Si", 0.6667, 0.8333, 0.3947], ["Si", 0.5, 1.0, 0.3947], ["Si", 0.6667, 0.3333, 0.3947], ["Si", 0.8333, 0.6667, 0.3947], ["Si", 0.8333, 0.1667, 0.3947], ["C", 0.1667, 0.6667, 0.3804], ["C", 0.3333, 0.0, 0.3804], ["C", 0.1667, 0.1667, 0.3804], ["C", 0.3333, 0.5, 0.3804], ["C", 0.5, 0.8333, 0.3804], ["C", 0.5, 0.3333, 0.3804], ["C", 0.6667, 0.6667, 0.3804], ["C", 0.8333, 0.0, 0.3804], ["C", 0.6667, 0.1667, 0.3804], ["C", 0.8333, 0.5, 0.3804], ["C", 0.0, 0.8333, 0.3804], ["C", 0.0, 0.3333, 0.3804], ["H", 0.1667, 0.6667, 0.356], ["H", 0.3333, 0.0, 0.356], ["H", 0.1667, 0.1667, 0.356], ["H", 0.3333, 0.5, 0.356], ["H", 0.5, 0.8333, 0.356], ["H", 0.5, 0.3333, 0.356], ["H", 0.6667, 0.6667, 0.356], ["H", 0.8333, 0.0, 0.356], ["H", 0.6667, 0.1667, 0.356], ["H", 0.8333, 0.5, 0.356], ["H", 0.0, 0.8333, 0.356], ["H", 0.0, 0.3333, 0.356], ["Si", 0.0015, 0.5022, 0.997], ["Si", 0.1638, 0.8333, 0.9986], ["Si", 0.9942, 0.9906, 0.0001], ["Si", 0.1664, 0.327, 0.998], ["Si", 0.3325, 0.6684, 0.9995], ["Si", 0.3286, 0.1627, 0.0009], ["Si", 0.5048, 0.4988, 0.0006], ["Si", 0.6665, 0.8257, 0.0012], ["Si", 0.4964, 0.0007, 0.0005], ["Si", 0.6635, 0.328, 0.0016], ["Si", 0.8333, 0.6627, 0.0], ["Si", 0.8313, 0.1558, 0.0002], ["C", 0.1664, 0.6664, 0.0137], ["C", 0.3298, 0.9985, 0.0149], ["C", 0.1621, 0.1619, 0.0137], ["C", 0.3331, 0.4983, 0.0117], ["C", 0.5003, 0.8323, 0.0137], ["C", 0.4962, 0.3291, 0.0148], ["C", 0.6664, 0.6622, 0.0157], ["C", 0.8317, 0.9933, 0.0156], ["C", 0.6678, 0.1638, 0.0145], ["C", 0.8324, 0.495, 0.0138], ["C", 0.999, 0.8297, 0.0149], ["C", 0.0001, 0.3308, 0.0113], ["Si", 0.1663, 0.6668, 0.0568], ["Si", 0.3321, 0.9994, 0.0575], ["Si", 0.1653, 0.1654, 0.0571], ["Si", 0.333, 0.4998, 0.0565], ["Si", 0.5, 0.8332, 0.0571], ["Si", 0.4992, 0.3326, 0.0577], ["Si", 0.6669, 0.666, 0.0578], ["Si", 0.8331, 0.9985, 0.0578], ["Si", 0.6672, 0.1662, 0.0574], ["Si", 0.8336, 0.4992, 0.0569], ["Si", 0.0, 0.8327, 0.0573], ["Si", 0.0001, 0.3333, 0.0561], ["C", 0.1667, 0.5, 0.0716], ["C", 0.3333, 0.8333, 0.0716], ["C", 0.1667, 1.0, 0.0716], ["C", 0.3333, 0.3333, 0.0716], ["C", 0.5, 0.6667, 0.0716], ["C", 0.5, 0.1667, 0.0716], ["C", 0.6667, 0.5, 0.0716], ["C", 0.8333, 0.8333, 0.0716], ["C", 0.6667, 1.0, 0.0716], ["C", 0.8333, 0.3333, 0.0716], ["C", 0.0, 0.6667, 0.0716], ["C", 0.0, 0.1667, 0.0716], ["Si", 0.1667, 0.5, 0.1147], ["Si", 0.3333, 0.8333, 0.1147], ["Si", 0.1667, 1.0, 0.1147], ["Si", 0.3333, 0.3333, 0.1147], ["Si", 0.5, 0.6667, 0.1147], ["Si", 0.5, 0.1667, 0.1147], ["Si", 0.6667, 0.5, 0.1147], ["Si", 0.8333, 0.8333, 0.1147], ["Si", 0.6667, 1.0, 0.1147], ["Si", 0.8333, 0.3333, 0.1147], ["Si", 0.0, 0.6667, 0.1147], ["Si", 0.0, 0.1667, 0.1147], ["C", 0.1667, 0.6667, 0.129], ["C", 0.3333, 0.0, 0.129], ["C", 0.1667, 0.1667, 0.129], ["C", 0.3333, 0.5, 0.129], ["C", 0.5, 0.8333, 0.129], ["C", 0.5, 0.3333, 0.129], ["C", 0.6667, 0.6667, 0.129], ["C", 0.8333, 0.0, 0.129], ["C", 0.6667, 0.1667, 0.129], ["C", 0.8333, 0.5, 0.129], ["C", 0.0, 0.8333, 0.129], ["C", 0.0, 0.3333, 0.129], ["Si", 0.1667, 0.6667, 0.172], ["Si", 0.3333, 0.0, 0.172], ["Si", 0.1667, 0.1667, 0.172], ["Si", 0.3333, 0.5, 0.172], ["Si", 0.5, 0.8333, 0.172], ["Si", 0.5, 0.3333, 0.172], ["Si", 0.6667, 0.6667, 0.172], ["Si", 0.8333, 0.0, 0.172], ["Si", 0.6667, 0.1667, 0.172], ["Si", 0.8333, 0.5, 0.172], ["Si", 0.0, 0.8333, 0.172], ["Si", 0.0, 0.3333, 0.172], ["C", 1.0, 0.5, 0.1862], ["C", 0.1667, 0.8333, 0.1862], ["C", 0.0, 0.0, 0.1862], ["C", 0.1667, 0.3333, 0.1862], ["C", 0.3333, 0.6667, 0.1862], ["C", 0.3333, 0.1667, 0.1862], ["C", 0.5, 0.5, 0.1862], ["C", 0.6667, 0.8333, 0.1862], ["C", 0.5, 1.0, 0.1862], ["C", 0.6667, 0.3333, 0.1862], ["C", 0.8333, 0.6667, 0.1862], ["C", 0.8333, 0.1667, 0.1862], ["Si", 1.0, 0.5, 0.2294], ["Si", 0.1667, 0.8333, 0.2294], ["Si", 0.0, 0.0, 0.2294], ["Si", 0.1667, 0.3333, 0.2294], ["Si", 0.3333, 0.6667, 0.2294], ["Si", 0.3333, 0.1667, 0.2294], ["Si", 0.5, 0.5, 0.2294], ["Si", 0.6667, 0.8333, 0.2294], ["Si", 0.5, 1.0, 0.2294], ["Si", 0.6667, 0.3333, 0.2294], ["Si", 0.8333, 0.6667, 0.2294], ["Si", 0.8333, 0.1667, 0.2294], ["C", 0.1667, 0.6667, 0.2437], ["C", 0.3333, 0.0, 0.2437], ["C", 0.1667, 0.1667, 0.2437], ["C", 0.3333, 0.5, 0.2437], ["C", 0.5, 0.8333, 0.2437], ["C", 0.5, 0.3333, 0.2437], ["C", 0.6667, 0.6667, 0.2437], ["C", 0.8333, 0.0, 0.2437], ["C", 0.6667, 0.1667, 0.2437], ["C", 0.8333, 0.5, 0.2437], ["C", 0.0, 0.8333, 0.2437], ["C", 0.0, 0.3333, 0.2437], ["H", 0.1667, 0.6667, 0.2681], ["H", 0.3333, 0.0, 0.2681], ["H", 0.1667, 0.1667, 0.2681], ["H", 0.3333, 0.5, 0.2681], ["H", 0.5, 0.8333, 0.2681], ["H", 0.5, 0.3333, 0.2681], ["H", 0.6667, 0.6667, 0.2681], ["H", 0.8333, 0.0, 0.2681], ["H", 0.6667, 0.1667, 0.2681], ["H", 0.8333, 0.5, 0.2681], ["H", 0.0, 0.8333, 0.2681], ["H", 0.0, 0.3333, 0.2681], ["O", 0.8387, 0.9841, 0.8126], ["Be", 0.997, 0.1673, 0.7464], ["N", 0.5931, 0.8452, 0.7695], ["Be", 0.7851, 0.7228, 0.7323], ["Be", 0.4482, 0.3785, 0.7705], ["Be", 0.9463, 0.4252, 0.9284], ["O", 0.9734, 0.9699, 0.9622], ["O", 0.1944, 0.7229, 0.9087], ["Be", 0.9562, 0.5912, 0.8245], ["Be", 0.2906, 0.6493, 0.7188], ["O", 0.6718, 0.3058, 0.6605], ["O", 0.9329, 0.2722, 0.8237], ["O", 0.4151, 0.9493, 0.8633], ["Be", 0.1722, 0.0471, 0.7475], ["Be", 0.7609, 0.5874, 0.8428], ["O", 0.3069, 0.8049, 0.7117], ["N", 0.8692, 0.6984, 0.7611], ["Be", 0.2278, 0.2119, 0.9424], ["N", 0.2673, 0.5024, 0.9098], ["Be", 0.5618, 0.5743, 0.8005], ["O", 0.8196, 0.1122, 0.9641], ["O", 0.3616, 0.3774, 0.7098], ["Be", 0.3664, 0.9602, 0.7949], ["Be", 0.3835, 0.6542, 0.926], ["Be", 0.4608, 0.1508, 0.7432], ["O", 0.4336, 1.0, 0.7579], ["Be", 0.1258, 0.4581, 0.6768], ["O", 0.4844, 0.0012, 0.6624], ["Be", 0.7321, 0.9795, 0.787], ["O", 0.2546, 0.6067, 0.7645], ["O", 0.3453, 0.6973, 0.6614], ["Be", 0.3386, 0.8413, 0.6768], ["Be", 0.755, 0.3024, 0.8958], ["Be", 0.4812, 0.5234, 0.7246], ["Be", 0.9811, 0.8202, 0.9472], ["O", 0.5345, 0.501, 0.9633], ["Be", 0.4645, 0.3722, 0.8432], ["O", 0.9836, 0.0228, 0.6643], ["Be", 0.5726, 0.9832, 0.7622], ["O", 0.0689, 0.6609, 0.7978], ["N", 0.0144, 0.5324, 0.9582], ["Be", 0.3503, 0.803, 0.8428], ["N", 0.7328, 0.3722, 0.7592], ["Be", 0.9967, 0.0207, 0.7947], ["N", 0.1643, 0.8443, 0.9591], ["Be", 0.1616, 0.689, 0.9463], ["O", 0.8087, 0.4395, 0.8176], ["O", 0.368, 0.1656, 0.661], ["O", 0.9611, 0.1632, 0.712], ["Be", 0.8323, 0.54, 0.7491], ["N", 0.5052, 0.3685, 0.8058], ["Be", 0.997, 0.8298, 0.8683], ["O", 0.6377, 0.3093, 0.964], ["Be", 0.0386, 0.339, 0.7966], ["O", 0.8392, 0.8502, 0.8679], ["O", 0.9787, 0.3037, 0.9219], ["Be", 0.9874, 0.5108, 0.6999], ["Be", 0.5265, 0.1696, 0.6766], ["Be", 0.6104, 0.1605, 0.9472], ["Be", 0.8438, 0.7464, 0.7938], ["Be", 0.5933, 0.2979, 0.8608], ["O", 0.4228, 0.21, 0.8637], ["Be", 0.3772, 0.8937, 0.8985], ["O", 0.3203, 0.008, 0.9127], ["N", 0.8428, 0.4714, 0.91], ["O", 0.9862, 0.1267, 0.8692], ["O", 0.5448, 0.1937, 0.7124], ["Be", 0.8155, 0.2747, 0.7679], ["Be", 0.2231, 0.6907, 0.7914], ["O", 0.2048, 0.4189, 0.8058], ["O", 0.6586, 0.6067, 0.7136], ["Be", 0.1379, 0.3822, 0.9314], ["N", 0.4744, 0.8229, 0.9138], ["O", 0.1506, 0.8693, 0.7527], ["N", 0.3553, 0.2074, 0.7571], ["O", 0.8378, 0.1755, 0.6601], ["Be", 0.6499, 0.5963, 0.6786], ["Be", 0.9529, 0.1386, 0.8345], ["N", 0.4755, 0.5372, 0.7628], ["N", 0.3663, 0.8209, 0.8069], ["N", 0.9349, 0.6618, 0.855], ["Be", 0.2146, 0.3051, 0.8254], ["Be", 0.9012, 0.6946, 0.6906], ["Be", 0.1257, 0.4744, 0.7485], ["Be", 0.0011, 0.7709, 0.735], ["Be", 0.8776, 0.5597, 0.9431], ["Be", 0.8335, 0.1575, 0.9282], ["Be", 0.3459, 0.0508, 0.8494], ["O", 0.6429, 0.8172, 0.6626], ["N", 0.8345, 0.6662, 0.9613], ["Be", 0.0309, 0.9894, 0.6977], ["N", 0.1945, 0.0655, 0.7095], ["O", 0.699, 0.1756, 0.9196], ["N", 0.4939, 0.5295, 0.6621], ["Be", 0.5439, 0.3698, 0.9483], ["O", 0.2292, 0.2135, 0.905], ["N", 0.3132, 0.0506, 0.8132], ["O", 0.798, 0.9863, 0.9162], ["Be", 0.4921, 0.693, 0.6769], ["Be", 0.3448, 0.4069, 0.6774], ["Be", 0.2353, 0.6166, 0.8896], ["O", 0.4496, 0.6637, 0.7143], ["N", 0.7187, 0.676, 0.8174], ["Be", 0.2943, 0.8869, 0.7383], ["Be", 0.6241, 0.4867, 0.8982], ["O", 0.9248, 0.8303, 0.7096], ["Be", 0.9314, 0.6212, 0.8902], ["O", 0.3214, 0.3957, 0.8535], ["Be", 0.383, 0.1961, 0.7944], ["O", 0.1783, 0.3103, 0.9598], ["O", 0.1412, 0.9876, 0.8612], ["Be", 0.3105, 0.2285, 0.7219], ["N", 0.4829, 0.0092, 0.9619], ["Be", 0.7798, 0.8301, 0.8343], ["Be", 0.8195, 0.7661, 0.8988], ["Be", 0.5168, 0.7017, 0.7492], ["Be", 0.9185, 0.1164, 0.6793], ["Be", 0.6062, 0.058, 0.863], ["Be", 0.1103, 0.1003, 0.8785], ["O", 0.6749, 0.6413, 0.912], ["O", 0.7173, 0.1108, 0.7746], ["N", 0.6954, 0.2332, 0.8613], ["O", 0.2801, 0.6447, 0.856], ["Be", 0.634, 0.9128, 0.9013], ["Be", 0.3801, 0.1916, 0.8992], ["Be", 0.8279, 0.3192, 0.6721], ["Be", 0.9707, 0.3161, 0.7211], ["O", 0.1898, 0.3657, 0.6613], ["Be", 0.6795, 0.3949, 0.7941], ["O", 0.3189, 0.1583, 0.9621], ["O", 0.6211, 0.4613, 0.8623], ["O", 0.0107, 0.8818, 0.8039], ["Be", 0.4818, 0.7744, 0.7983], ["N", 0.99, 0.4754, 0.6628], ["Be", 0.3246, 0.5467, 0.8378], ["O", 0.446, 0.625, 0.8132], ["Be", 0.0517, 0.7862, 0.7825], ["O", 0.3361, 0.6942, 0.9612], ["O", 0.5104, 0.3383, 0.9148], ["N", 0.9914, 0.3167, 0.7605], ["O", 0.1091, 0.1471, 0.8183], ["N", 0.1269, 0.4911, 0.7125], ["Be", 0.3243, 0.0035, 0.9494], ["N", 0.9825, 0.7974, 0.9087], ["O", 0.8051, 0.6473, 0.662], ["Be", 0.3376, 0.5326, 0.7836], ["Be", 0.2806, 0.3821, 0.8897], ["Be", 0.8161, 0.3111, 0.8351], ["O", 0.6783, 0.9675, 0.8681], ["O", 0.8388, 0.3323, 0.7079], ["Be", 0.4612, 0.861, 0.9477], ["Be", 0.6818, 0.6568, 0.9482], ["O", 0.9436, 0.6155, 0.715], ["Be", 0.6978, 0.3027, 0.7251], ["Be", 0.1534, 0.8509, 0.915], ["Be", 0.8371, 0.9973, 0.8794], ["O", 0.6787, 0.8122, 0.9636], ["Be", 0.2501, 0.0302, 0.6793], ["Be", 0.8196, 0.9627, 0.9509], ["O", 0.0352, 0.0615, 0.7606], ["Be", 0.1493, 0.0074, 0.8245], ["O", 0.1969, 0.8695, 0.6629]]}, "definitions": "The barrier for holes is the channel's valence edge less the insulator's, and that for electrons is the insulator's conduction edge less the channel's. By our own rule, the glass's valence edge passes over one filled level for every 20 anions, which in oxides usually puts it 0.2 to 0.7 eV under the highest, and with nitrogen can put it further. Its conduction edge passes over up to as many empty levels that are spread over fewer than ten atoms.", "run_times": ["r²SCAN and HSE06 on the channel's crystal (8 atoms): 8 s on 16 vCPUs (Intel Xeon).", "melt, quench and vibrations of the glass with PET-MAD, 6 runs (161 atoms): 1,662 to 3,516 s each on 4 vCPUs (AMD EPYC, Intel Xeon).", "r²SCAN relaxation of the glass in the DFT code, 6 runs (161 atoms): 75 to 212 s each on 16 vCPUs (AMD EPYC).", "levels of the glass in the DFT code, once with HSE06 and twice with dielectric-dependent PBE0, 6 runs (161 atoms): 147 to 275 s each on 16 vCPUs (AMD EPYC).", "melt and quench of the insulator on the channel with PET-MAD, 10 runs (330 atoms): 1,388 to 2,759 s each on 16 vCPUs (AMD EPYC).", "r²SCAN relaxation of the stack in the DFT code, 10 runs (426 atoms): 173 to 332 s each on 16 vCPUs (Intel Xeon)."]}